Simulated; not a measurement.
{"formula": "Cr2MoSiO6", "space_group": "P1", "property": "magnetic ordering temperature, exchange couplings and magnons", "method": {"name": "r²SCAN+U (U = 1 eV on Cr and 2.7 eV on Mo) fit to collinear orders' energies, with a classical Monte Carlo", "program": "Our DFT code and UppASD 6.0.2", "known_error": "On oxides and fluorides with a U it was mostly too low, and came within a quarter of the measured ordering temperature for 7 of 9 in our first test but only 1 of 11 in a second, where it gave 0.1 to 2 times the measured one, and it was far too high for a ferromagnetic iodide."}, "notes": ["The couplings are from the energies of collinear orders, with the relaxed crystal held. 27 runs were made, in cells of up to 20 atoms. The k-meshes have 96 to 210 points.", "In a ferrimagnet the Curie–Weiss temperature describes only the susceptibility far above the transition, and says little about the transition itself.", "The Curie–Weiss temperature is much rougher than an ordering temperature, and can have the wrong sign where couplings compete.", "A coupling's neighbours are the number of such pairs that an atom of its first site has, on average.", "With a U the couplings and magnons may still be too strong. Classical spins order too low, which can hide that in the temperature.", "An element's sites are numbered as they come in the structure.", "The remaining notes are on the crystal's structure and ground state.", "In r²SCAN+U, our DFT code puts Mo₂O₃, of which our lists have no measured sample, 0.2 eV per Mo below a mixture of Mo and MoO₂, with the metal at its fitted energy. VASP, whose U acts on other orbitals, puts it 0.1 eV above. So the energy of a reaction in which trivalent Mo changes its valence is unsure by a few tenths of an eV per Mo, which can bear on the energy above the hull.", "The gap in r²SCAN+U may be too narrow, but a U on Mo or W can also open a gap in a crystal that is really a metal.", "r²SCAN+U can choose the wrong magnetic order, or give one to a crystal that really has none."], "caution": "The crystal's structure or ground state is in some doubt; see the notes after the results.", "structure": {"cell": {"a": 4.957, "b": 4.966, "c": 5.391, "alpha": 64.11, "beta": 89.34, "gamma": 60.05}, "sites": [["Cr", "1a", 0, 0, 0], ["Cr", "1a", 0.492, 0.0294, 0.4666], ["Mo", "1a", 0.304, 0.4153, 0.8899], ["Si", "1a", 0.8036, 0.4056, 0.405], ["O", "1a", 0.0672, 0.2371, 0.2099], ["O", "1a", 0.1672, 0.2411, 0.6547], ["O", "1a", 0.4711, 0.4822, 0.2122], ["O", "1a", 0.5798, 0.5532, 0.6322], ["O", "1a", 0.7133, 0.853, 0.2055], ["O", "1a", 0.8853, 0.9466, 0.6627]], "relaxed_in": "r²SCAN+U (U = 1 eV on Cr and 2.7 eV on Mo)", "starting_structure": "a calculated one from the Alexandria database"}, "values": {"curie_temperature_K": 469, "mean_field_temperature_K": 1110, "curie_weiss_temperature_K": -988, "model_keeps_the_order": true, "magnon_bandwidth_meV": 240, "spin_wave_stiffness_meV_Å2": 245, "exchange_stiffness_pJ_per_m": 3.9, "mean_spins_with_what_they_induce_μB": {"Cr1": 4.0, "Cr2": 3.0, "Mo": 3.0}, "chief_couplings": [{"pair": "Cr2–Mo", "distance_Å": 2.7, "neighbours": 1, "spins": "opposed", "J_meV": -86.1}, {"pair": "Cr2–Mo", "distance_Å": 3.43, "neighbours": 1, "spins": "opposed", "J_meV": -7.5}, {"pair": "Cr2–Mo", "distance_Å": 3.48, "neighbours": 1, "spins": "opposed", "J_meV": -5.3}, {"pair": "Cr1–Mo", "distance_Å": 2.86, "neighbours": 1, "spins": "opposed", "J_meV": -119.6}, {"pair": "Cr1–Mo", "distance_Å": 2.9, "neighbours": 1, "spins": "opposed", "J_meV": -98.3}, {"pair": "Cr1–Mo", "distance_Å": 2.98, "neighbours": 1, "spins": "opposed", "J_meV": -57.3}, {"pair": "Cr1–Cr2", "distance_Å": 3.53, "neighbours": 1, "spins": "parallel", "J_meV": 3.5}, {"pair": "Cr1–Cr2", "distance_Å": 3.65, "neighbours": 1, "spins": "parallel", "J_meV": -4.8}, {"pair": "Cr1–Cr2", "distance_Å": 3.75, "neighbours": 1, "spins": "parallel", "J_meV": 2.1}, {"pair": "Cr1–Cr2", "distance_Å": 3.9, "neighbours": 1, "spins": "parallel", "J_meV": -7.7}, {"pair": "Cr1–Cr1", "distance_Å": 4.96, "neighbours": 2, "spins": "parallel", "J_meV": -4.1}]}, "ground_state": {"method": "r²SCAN+U", "program": "our DFT code", "energy_above_hull_meV_per_atom": 175, "magnetic_order": "ferrimagnetic"}, "notes_on_the_results": {"notes": ["They are fitted to E = −Σ J e·e over pairs of unit vectors, so a positive J favours parallel spins. There are 16 couplings, out to 5.0 Å, which take in those of longer bonds. Of the couplings, 5 are too small to tell from none, and taken as none. The fit has no separate term for 7 bonds within that reach, the shortest at 4.96 Å, so their couplings are either missing or taken in by others. The fit misses the energies by 0.73 meV per spin, where those energies span 250 meV per spin.", "All of one atom's couplings add up to: Cr1 +260, Cr2 +92.0, Mo +374 meV. In such a sum each counts as positive where it favours this order. In the model, parallel spins lie 249 meV per spin above this order, with the structure held.", "In the model this order is stable against every small turn, so no spiral, canting or other order lies lower.", "The magnons are from linear spin-wave theory without anisotropy. Their stiffness is the geometric mean of three principal values that run from 57 to 650 meV Å².", "With the same couplings, quantum spins that all had one S would have mean-field and Curie–Weiss temperatures (S + 1)/S times as large as these classical ones. But the model's moments differ in size, and if the real spins do too, no such factor holds.", "The remaining notes are on the crystal's structure and ground state.", "The lowest calculated mixture of competing phases rests on the fitted energy of Mo, with which that metal's compounds are usually off by 0.1 eV for each of its atoms, and seldom by over 0.3. Alloys and other metal-rich compounds of Mo are left out in r²SCAN+U, and one of them might lower the mixture."]}, "run_times": {"this_property": ["Our DFT code, r²SCAN+U single point, 27 runs (spin-polarised): from 13 s (10 atoms, 210 k-points) to 59 s (20 atoms, 108 k-points) on 16 vCPUs (AMD EPYC), summing to 11 min.", "UppASD, classical Heisenberg Monte Carlo temperature scan with the model's ground state and spin waves (3 spins and 11 couplings per cell, supercells of some thousands of spins): 22 s on 16 vCPUs (AMD EPYC).", "Together these used 3.1 vCPU-hours."]}}